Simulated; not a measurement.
{"formula": "ZnSnAsP", "space_group": "I2_12_12_1", "property": "elastic stiffness", "method": {"name": "r²SCAN, from the stresses under strains of about 1% with the atoms relaxed, at 0 K", "program": "dft", "known_error": "In our tests of r²SCAN on semiconductors and insulators without moments, the bulk modulus was typically 6% from the measured one (167 crystals), and the shear modulus 4%, mostly too high (57)."}, "notes": ["The constants are the independent ones, in Voigt's notation, with x along a and y in the plane of a and b.", "The first three moduli are a polycrystal's, as Hill's means of Reuss's and Voigt's bounds, and they give the sound speeds and the Debye temperature. The hydrostatic bulk modulus is a single crystal's, in the limit of zero pressure. The minimum conductivity is Cahill's estimate of what vibrations alone would carry in the same solid fully disordered, at high temperature, and isn't the crystal's.", "An elastically stable crystal can still have unstable vibrations.", "The values leave out spin–orbit coupling."], "values": {"bulk_modulus_GPa": 67.7, "shear_modulus_GPa": 39.3, "young_modulus_GPa": 98.9, "poisson_ratio": 0.26, "elastically_stable": true, "elastic_constants_GPa": {"C11": 101, "C12": 50.5, "C13": 50.0, "C22": 103, "C23": 49.8, "C33": 105, "C44": 51.6, "C55": 50.9, "C66": 51.9}, "density_g_per_cm3": 5.04, "hydrostatic_bulk_modulus_GPa": 67.7, "bulk_modulus_bounds_GPa": [67.7, 67.7], "shear_modulus_bounds_GPa": [37.3, 41.4], "universal_anisotropy_index": 0.56, "bulk_over_shear_modulus": 1.72, "young_moduli_along_x_y_z_GPa": [68.3, 69.7, 72.0], "linear_compressibilities_along_x_y_z_per_TPa": [5.05, 4.93, 4.79], "longitudinal_sound_speed_km_per_s": 4.88, "transverse_sound_speed_km_per_s": 2.79, "mean_sound_speed_km_per_s": 3.11, "debye_temperature_K": 321, "minimum_lattice_thermal_conductivity_W_per_m_K": 0.7}, "structure": {"cell": {"a": 5.738, "b": 5.765, "c": 11.557}, "sites": [["Zn", "4c", 0, 0.25, 0.1164], ["Sn", "4c", 0, 0.25, 0.6237], ["As", "4a", 0.7791, 0, 0.25], ["P", "4b", 0.25, 0.0168, 0]], "relaxed_in": "r²SCAN", "starting_structure": "a calculated one, made by putting other elements into a structure from the Materials Project or the Crystallography Open Database and relaxing it with the learned potential PET-OMat"}, "ground_state": {"method": "r²SCAN", "program": "dft", "energy_above_hull_meV_per_atom": 5, "magnetic_order": "none"}, "notes_on_the_results": {"notes": ["The remaining notes are on the crystal's structure and ground state.", "At its size, the gap in r²SCAN is typically 20 to 40% too narrow, by our tests, and can be under half the real one."]}, "run_times": {"this_property": ["r²SCAN relaxation in a fixed cell for the elastic constants, 6 runs (8 atoms, 245 k-points): from 23 s (4 steps) to 73 s (5 steps) on 16 vCPUs, summing to 4.6 min."]}}